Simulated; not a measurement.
{"formula": "RbMgCrCl6", "space_group": "P312", "property": "orbital make-up of the electronic states", "method": {"name": "r²SCAN+U+rVV10 (U = 1 eV on Cr), with Löwdin's projections of the states", "program": "our DFT code", "known_error": "In our tests on eleven compounds of Cr to Ni, VASP's U, which acts on other orbitals than our DFT code's, gave the d states 1 to 9 points more of the valence edge, in one made the lowest empty state another band's, and moved the d states' centre up by up to 0.4 eV and the anion's p down by up to 0.6 in the five where those were compared, while another choice of orbitals often changes a share by 10 to 60% of itself."}, "notes": ["Our DFT code projects the states on free atoms' orbitals, made orthogonal by Löwdin's method, and our own script averages over energy, so counts and shares are approximate.", "A shell's centre is the mean energy of the middle 80% of its filled states, over all its element's atoms, and its marks are the means around their 10% and 90% points. Its count includes its share of the bonds, so a formally empty shell has one too.", "Energies are from the valence-band top, and states are counted down to −17 eV. A shell may have gaps between its marks, so its centre is a mean and needn't be a level. Weight in a distant band can pull a mark far out, and the centre too.", "The U lowers the filled states of the shell that it acts on and raises the empty ones, so these figures depend on its size.", "The shares of the highest filled and the lowest empty state are means over any states that are degenerate with them. Those within 0.3 eV can differ, since a flatter band nearby can outweigh that state.", "The rest of the states lies in shells that aren't named, such as most elements' outer s, or in no orbital, as between the atoms. Most metals' empty p shells aren't projected on, so their neighbours' counts and shares take in part of that weight.", "These states are calculated without spin–orbit coupling, which would split Rb 4p.", "The remaining notes are on the crystal's structure and ground state.", "In our tests on five chlorides and bromides, the gap in r²SCAN with a U was up to 1.5 eV too narrow.", "r²SCAN+U+rVV10 can choose the wrong magnetic order, or give one to a crystal that really has none."], "caution": "The crystal's structure or ground state is in some doubt; see the notes after the results.", "structure": {"cell": {"a": 6.274, "c": 7.293}, "sites": [["Rb", "1a", 0, 0, 0], ["Mg", "1d", "1/3", "2/3", 0.5], ["Cr", "1f", "2/3", "1/3", 0.5], ["Cl", "6l", 0.3726, 0.0152, 0.3123]], "relaxed_in": "r²SCAN+U+rVV10 (U = 1 eV on Cr)", "starting_structure": "a calculated one from the Alexandria database"}, "values": {"filled_shells": {"Rb 4p": {"electrons_per_atom": 6.0, "centre_eV": -8.67, "lower_mark_eV": -8.7, "upper_mark_eV": -8.6}, "Cr 3d": {"electrons_per_atom": 4.4, "centre_eV": -1.91, "lower_mark_eV": -4.5, "upper_mark_eV": -0.2}, "Cl 3p": {"electrons_per_atom": 5.6, "centre_eV": -1.69, "lower_mark_eV": -3.3, "upper_mark_eV": -0.5}}, "shares_within_0.3_eV_of_the_valence_band_top_percent": {"Cl 3p": 65, "Cr 3d": 33, "the rest": 2}, "shares_within_0.3_eV_of_the_conduction_band_bottom_percent": {"Cr 3d": 61, "Cl 3p": 33, "the rest": 6}, "shares_of_the_highest_filled_state_percent": {"Cl 3p": 69, "Cr 3d": 30, "the rest": 1}, "shares_of_the_lowest_empty_state_percent": {"Cr 3d": 63, "Cl 3p": 31, "the rest": 6}, "other_spins_edge_below_the_valence_band_top_eV": 0.36, "other_spins_edge_above_the_conduction_band_bottom_eV": 1.29, "top_and_bottom_have_opposite_spins": false}, "ground_state": {"method": "r²SCAN+U+rVV10", "program": "our DFT code", "energy_above_hull_meV_per_atom": 27, "magnetic_order": "ferromagnetic", "kind_of_order_is_decided_in_this_method": false}, "notes_on_the_results": {"notes": ["The highest energy at which Rb 4p holds most of the states is −8.61 eV, and the next band begins 4.65 eV above that.", "The remaining notes are on the crystal's structure and ground state.", "The magnetic order is undecided, since the lowest states are too close to rank with confidence."]}, "run_times": {"this_property": ["Our DFT code, r²SCAN+U+rVV10 single point with density of states (9 atoms, 100 k-points, 800-point k-mesh for the density of states, spin-polarised): 49 s on 16 vCPUs (Intel Xeon)."]}}